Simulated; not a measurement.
{"formula": "Zr2Ni6Si", "space_group": "C2/m", "property": "optical response and colour of a metal", "method": {"name": "r²SCAN", "program": "dft", "known_error": "In our tests on 21 metals, its reflectance near 633 nm missed the measured one by 4 percentage points in the median, but by 19 to 28 in copper, TiN and AuAl₂, and in an earlier test by 38 in VN."}, "notes": ["The spectrum is that of independent particles, without local fields or spin–orbit coupling. The free electrons' damping isn't calculated, but taken as 0.1 eV. The transitions between bands are smeared by 0.1 eV, and their lifetimes, which would smooth peaks and dips, are left out.", "A reflectance is a flat surface's at normal incidence, and the colour is that of its mirror reflection in daylight. They and ε are means over polarisations. The film is free-standing and has that mean ε, and the sunlight is AM1.5G. The sphere is far smaller than the wavelength, and a value for a range is a mean over photon energy.", "The lowest plasmon is taken as the first energy at which ε₁ rises through zero with an ε₂ under 2, or under 5 if that zero is sharp. The strongest peak of energy loss can lie far higher. Over 8 eV ε₁ often grazes zero, so the plasmon can be many eV wide, and another zero could have counted. Its energy hasn't been tested against measurement."], "values": {"unscreened_plasma_energy_of_free_electrons_eV": 3.27, "least_unscreened_plasma_energy_over_polarisations_eV": 2.92, "polarisation_of_plasmon_and_onset": "in the direction in which the crystal conducts best", "lowest_plasmon_eV": 16.29, "interband_onset_eV": null, "reflectance_percent": {"450 nm": 51, "550 nm": 53, "633 nm": 60, "650 nm": 60}, "permittivity_at_633_nm": {"ε1": -5.3, "ε2": 20}, "interband_ε2": {"0.5 eV": 97, "0.75 eV": 58, "1 eV": 47, "1.25 eV": 37, "1.5 eV": 29, "2 eV": 20, "3 eV": 16, "5 eV": 8.7}, "plasmonic_quality_−ε1/ε2_at_633_nm": 0.26, "colour_CIELAB": {"L*": 79, "a*": 4, "b*": 3, "C*": 5}, "sunlight_absorbed_by_an_opaque_piece_percent": 38, "daylight_through_a_10_nm_film_percent": 26, "width_of_hyperbolic_range_eV": 0.0, "absorption_of_a_small_sphere_in_water_um2_per_um3": {"400 to 700 nm": 15, "700 to 1350 nm": 4.4}, "mean_interband_ε2_from_800_to_2500_nm": 50}, "structure": {"cell": {"a": 4.77, "b": 7.962, "c": 6.243, "beta": 104.77}, "sites": [["Zr", "4i", 0.3995, 0, 0.7256], ["Ni", "4e", 0.25, 0.25, 0], ["Ni", "8j", 0.1158, 0.1658, 0.3451], ["Si", "2a", 0, 0, 0]], "relaxed_in": "r²SCAN", "starting_structure": "a calculated one, made by putting other elements into a structure from the Materials Project or the Crystallography Open Database and relaxing it with the learned potential PET-OMat"}, "ground_state": {"method": "r²SCAN", "program": "dft", "energy_above_hull_meV_per_atom": 19, "magnetic_order": "none"}, "notes_on_the_results": {"notes": ["The free electrons' plasma energy is 3.27 eV (3.5 at 25° from c, 3.4 along b and 2.9 at 10° from a). The plasmon is given for light polarised in the direction in which the crystal conducts best. That polarisation's ε₁ first rises through zero at 8.06 eV, but with an ε₂ of 3.6 that is too damped to count as a plasmon. With such a loss a zero counts only if its width is under a fifth of its energy, and this one's width is 2.16 eV. The lowest zero that is sharp, or has little loss, is the plasmon at 16.29 eV.", "For light polarised in the direction in which the crystal conducts best, the ε₂ of the transitions between bands is already over 1 at 0.3 eV, the lowest energy that is looked at, so no onset is given. A clear window, in which it stays under 1 just above the plasmon, is looked for only where the plasmon lies under 5 eV.", "At 633 nm, depending on the polarisation, the reflectance runs from 57 to 63%, a contrast of 6 points.", "The absorption of a small sphere of it in water has no strong, clear peak between 0.5 and 5 eV, but rises to 60 μm² per μm³ by 5 eV. The sphere's plasmon needs ε₁ near −3.5 and a small ε₂.", "From 2.27 eV to 2.86 eV, ε₁ is negative for one polarisation and positive for another, and that is the widest of several such stretches. But to count as hyperbolic it has to be larger in size than ε₂ in both, and no such range is 0.05 eV wide. Within that stretch it comes nearest at 2.48 eV, where ε is −2.2 + 13i at 25° from c and 3.1 + 19i along b."]}, "run_times": {"this_property": ["r²SCAN single point with independent-particle optics (9 atoms, 528 k-points, 264-point k-mesh for the optics, 146 bands, k·p interpolation between the k-points): 3.4 min on 4 vCPUs (AMD EPYC)."]}}